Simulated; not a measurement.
{"formula": "C20H23N3O6S2", "space_group": "P1", "property": "band gap under pressure", "method": {"name": "r²SCAN+rVV10, from cells of slightly less and more volume with the shape and atoms relaxed, at 0 K", "program": "dft", "known_error": "In our tests of r²SCAN on nine mostly stiff crystals without moments, the gap's dE/d ln V was on average 1.0 eV from the measured one and its dE/dP 7 meV per GPa, though a soft crystal's error per GPa can be many times that."}, "caution": "Some of these results are doubtful; see the notes after them.", "values": {"gap_slope_with_pressure_meV_per_GPa": null, "gap_slope_with_log_volume_eV": null, "least_direct_gap_slope_with_log_volume_eV": null, "hydrostatic_bulk_modulus_GPa": null}, "structure": {"cell": {"a": 7.448, "b": 7.794, "c": 9.884, "alpha": 105.81, "beta": 108.42, "gamma": 95.32}, "sites": [["C", "1a", 0, 0, 0], ["C", "1a", 0.0096, 0.4853, 0.6884], ["C", "1a", 0.1237, 0.0075, 0.2576], ["C", "1a", 0.1596, 0.0502, 0.1369], ["C", "1a", 0.1801, 0.5723, 0.3877], ["C", "1a", 0.2183, 0.5795, 0.1447], ["C", "1a", 0.3465, 0.1401, 0.1581], ["C", "1a", 0.4008, 0.1742, 0.0464], ["C", "1a", 0.5814, 0.2655, 0.0619], ["C", "1a", 0.6079, 0.7808, 0.0892], ["C", "1a", 0.6324, 0.3153, 0.5986], ["C", "1a", 0.635, 0.2944, 0.9458], ["C", "1a", 0.6783, 0.503, 0.636], ["C", "1a", 0.7777, 0.2131, 0.6046], ["C", "1a", 0.8222, 0.3894, 0.9913], ["C", "1a", 0.8246, 0.9141, 0.9881], ["C", "1a", 0.8685, 0.5902, 0.6811], ["C", "1a", 0.9187, 0.4384, 0.147], ["C", "1a", 0.9453, 0.9215, 0.2398], ["C", "1a", 0.9691, 0.2968, 0.6501], ["H", "1a", 0.01, 0.03, 0.9017], ["H", "1a", 0.084, 0.2204, 0.6549], ["H", "1a", 0.0785, 0.6287, 0.4386], ["H", "1a", 0.1509, 0.6631, 0.0779], ["H", "1a", 0.1678, 0.9544, 0.61], ["H", "1a", 0.2101, 0.4494, 0.4175], ["H", "1a", 0.2376, 0.0383, 0.3659], ["H", "1a", 0.2395, 0.4572, 0.0699], ["H", "1a", 0.313, 0.6733, 0.4324], ["H", "1a", 0.2995, 0.126, 0.9307], ["H", "1a", 0.3569, 0.6579, 0.2265], ["H", "1a", 0.3889, 0.9722, 0.6415], ["H", "1a", 0.4524, 0.1788, 0.2715], ["H", "1a", 0.4843, 0.2472, 0.5667], ["H", "1a", 0.4983, 0.8125, 0.0018], ["H", "1a", 0.5343, 0.2447, 0.8309], ["H", "1a", 0.5672, 0.5836, 0.6322], ["H", "1a", 0.5863, 0.8288, 0.1958], ["H", "1a", 0.6022, 0.6343, 0.0563], ["H", "1a", 0.7002, 0.8768, 0.8853], ["H", "1a", 0.8881, 0.4232, 0.9166], ["H", "1a", 0.9064, 0.7354, 0.7079], ["H", "1a", 0.9132, 0.8884, 0.3305], ["O", "1a", 0.2442, 0.7428, 0.7624], ["O", "1a", 0.2816, 0.0349, 0.6202], ["O", "1a", 0.336, 0.4859, 0.7549], ["O", "1a", 0.5552, 0.9189, 0.4068], ["O", "1a", 0.6473, 0.9364, 0.6695], ["O", "1a", 0.8856, 0.9024, 0.5474], ["N", "1a", 0.0994, 0.5319, 0.2258], ["N", "1a", 0.2103, 0.5774, 0.7386], ["N", "1a", 0.7972, 0.8746, 0.1062], ["S", "1a", 0.7114, 0.9719, 0.5523], ["S", "1a", 0.7727, 0.3629, 0.2348]], "relaxed_in": "r²SCAN+rVV10", "starting_structure": "a measured one from the Crystallography Open Database"}, "ground_state": {"method": "r²SCAN+rVV10", "program": "dft", "energy_above_hull_meV_per_atom": 264, "band_gap_eV": 0.87, "magnetic_order": "none"}, "notes_on_the_results": {"notes": ["Under pressure the structure rearranges, with atoms moving by up to 0.28 Å, so the numbers that follow may be far off, and don't count as results. With 2% less and more volume (steps of 0.02 in ln V), and the shape and atoms relaxed, the pressure changes by +0.28 and −0.27 GPa, which is a bulk modulus of 13.9 GPa. Each 1% of volume changes a by 0.30%, b by 0.30% and c by 0.38%, and the angles too. The r²SCAN+rVV10 gap changes by −47 meV when squeezed and by +49 meV when stretched, so dE/d ln V is 2.40 eV and dE/dP is −172.6 meV per GPa. The least direct gap changes by −35 meV when squeezed and by +39 meV when stretched, so its dE/d ln V is 1.84 eV and its dE/dP is −132.4 meV per GPa.", "Its elastic constants didn't settle whether the structure is mechanically stable, and these results are for it with its symmetry kept.", "The remaining notes are on the crystal's structure and ground state.", "In our tests on crystals of molecules, so narrow a gap in r²SCAN+rVV10 was typically 25 to 40% narrower than HSE06's, which may itself be too narrow."]}, "run_times": {"this_property": ["r²SCAN+rVV10 relaxation in a fixed cell, 11 runs (54 atoms, 84 k-points): from 68 s (1 step) to 4.7 min (10 steps) on 16 vCPUs, summing to 35 min.", "r²SCAN+rVV10 single point with band energies, 3 runs (54 atoms, 48 k-points, bands at 80 k-points): 22 to 80 s each on 16 vCPUs, summing to 2.5 min.", "Together these used 9.9 vCPU-hours."]}}